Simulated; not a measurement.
{"formula": "C24H24Cl6Sb", "space_group": "P-1", "property": "plasma frequency and Fermi velocity", "method": {"name": "r²SCAN+rVV10", "program": "The DFT code and BoltzTraP2 26.3.1", "known_error": "In our tests on 28 metals, its plasma frequencies missed the measured ones by 13% in the median and were mostly too high, most of all in the magnets Fe and FeSn, at 1.7 and 2.6 times the measured."}, "notes": ["BoltzTraP2 interpolated the bands from 530 irreducible k-points. The sums over the Fermi surface are at 300 K, without spin–orbit coupling. The plasma frequency is Drude's, unscreened. All electrons are taken to have one mean free path λ, which isn't calculated. Correlations that make electrons heavier are left out."], "caution": "Some of these results are doubtful; see the notes after them.", "structure": {"cell": {"a": 6.679, "b": 9.69, "c": 10.132, "alpha": 86.68, "beta": 73.48, "gamma": 73.71}, "sites": [["C", "2i", 0.0214, 0.4283, 0.5252], ["C", "2i", 0.0313, 0.5922, 0.331], ["C", "2i", 0.1156, 0.3097, 0.4306], ["C", "2i", 0.1196, 0.4755, 0.2407], ["C", "2i", 0.1609, 0.336, 0.2897], ["C", "2i", 0.1648, 0.1585, 0.4787], ["C", "2i", 0.3756, 0.7689, 0.5399], ["C", "2i", 0.3858, 0.6533, 0.6271], ["C", "2i", 0.4087, 0.4098, 0.8151], ["C", "2i", 0.4436, 0.7467, 0.3975], ["C", "2i", 0.4656, 0.5114, 0.5732], ["C", "2i", 0.4784, 0.3911, 0.6616], ["Sb", "1a", 0, 0, 0], ["H", "2i", -0.0031, 0.3001, 0.7091], ["H", "2i", 0.0158, 0.1248, 0.5174], ["H", "2i", 0.1585, 0.4922, 0.1306], ["H", "2i", 0.23, 0.2455, 0.2174], ["H", "2i", 0.2399, 0.1462, 0.5628], ["H", "2i", 0.2732, 0.0859, 0.394], ["H", "2i", 0.2337, 0.4594, 0.8524], ["H", "2i", 0.3145, 0.8771, 0.5838], ["H", "2i", 0.3315, 0.673, 0.7374], ["H", "2i", 0.4371, 0.8377, 0.3298], ["H", "2i", 0.4464, 0.3061, 0.864], ["H", "2i", 0.488, 0.48, 0.8488], ["Cl", "2i", 0.0376, 0.747, 0.9927], ["Cl", "2i", 0.1125, 0.9716, 0.2055], ["Cl", "2i", 0.3678, 0.9612, 0.8647]], "relaxed_in": "r²SCAN+rVV10", "starting_structure": "a measured one from the Crystallography Open Database"}, "values": {"plasma_frequency_eV": 0.87, "rms_fermi_velocity_1e5_m_per_s": 2.7, "resistivity_times_mean_free_path_1e-16_ohm_m2": 175, "lowest_plasma_frequency_eV": 0.05, "highest_plasma_frequency_eV": 1.51, "resistivity_times_mean_free_path_along_best_axis_1e-16_ohm_m2": 58.4, "resistivity_times_mean_free_path_along_worst_axis_1e-16_ohm_m2": null}, "ground_state": {"method": "r²SCAN+rVV10", "program": "dft", "energy_above_hull_meV_per_atom": 93, "magnetic_order": "none"}, "notes_on_the_results": {"notes": ["The plasma frequency is 1.51 eV along a, 0.07 at 2° from the normal to the ac plane and 0.05 normal to the ab plane, with a root mean square of 0.87. On their own k-mesh, these sums have 0.044 states per eV and atom at the Fermi level.", "The resistivity times λ is 58.4 × 10⁻¹⁶ Ω m² along a, 24000 at 2° from the normal to the ac plane and 61000 normal to the ab plane, with a harmonic mean of 175. A product of over 999 isn't given as a value, since it is only rough, and the k-mesh's noise can make it far too low.", "A plasma frequency under 0.2 eV may be mostly the k-mesh's noise.", "Its free electrons move almost only along one direction. Such a metal often opens a gap by a Peierls distortion, which needs a larger cell or less symmetry than the relaxation allows.", "The remaining notes are on the crystal's structure and ground state.", "The ground state's Fermi level lies about 0.8 eV above a gap of about 0.5 eV, with 3 electrons between them for every 55 atoms, and about 0.3 eV below a gap of about 0.6 eV, with 1 hole between them for every 55 atoms."]}, "run_times": {"this_property": ["r²SCAN+rVV10 single point with band energies, 5 runs (55 atoms, 90 k-points): from 39 s (bands at 76 k-points) to 72 s (bands at 530 k-points) on 16 vCPUs (AMD EPYC), summing to 4.7 min.", "BoltzTraP2, band interpolation and Boltzmann transport, 3 runs (55 atoms, 2 bands): from 2 s (76 irreducible k-points) to 2 s (530 irreducible k-points) on 4 vCPUs (Intel Xeon), summing to 6 s.", "Together these used 76 vCPU-minutes."]}}